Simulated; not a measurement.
{"title": "Surface group's replacement, on hydroxylated anatase TiO₂(001), with 4.7 terminal OH per nm²: AcOH replaces a surface OH with OAc, releasing H₂O", "sort": "surface group's replacement", "process": "Steps of this sort occur in a surface's treatment before or during atomic layer deposition. These molecules and this surface are one of many combinations that were calculated for comparison, and need not be a working process.", "equation": "OH* + AcOH → OAc* + H₂O", "notation": "A star marks what is bound to the surface.", "surface": "hydroxylated anatase TiO₂(001), with 4.7 terminal OH per nm²", "molecules": ["AcOH, acetic acid", "H₂O, water"], "series": [{"series": "on several surfaces: AcOH replaces a surface OH with OAc, releasing H₂O", "what_changes": "the surface", "here": "hydroxylated anatase TiO₂(001), with 4.7 terminal OH per nm²"}, {"series": "on hydroxylated anatase TiO₂(001), with 4.7 terminal OH per nm²: HY replaces a surface OH with Y, releasing H₂O", "what_changes": "the molecule HY", "here": "AcOH"}], "method": {"slab": "The slab was cut from the bulk crystal, with 4 trilayers, of which the lowest 2 are held. Split water has opened every third row of its Ti–O–Ti bridges, at places that were sought with the learned potential PET-MAD and ranked in r²SCAN+rVV10. Its back has the same ending, which is held too. The cell has r²SCAN+rVV10's own lattice constants. The spacing of the opened rows is this cell's, and the slab leaves out the real clean face's reconstruction. One OH in six gives no hydrogen bond. For this record DFT relaxed all but the 63 held atoms of the slab's 126 (Ti₃₆H₁₂O₇₈), in a periodic cell of 11.33 by 11.33 Å at 90° (1.28 nm²) that is 27.5 Å high.", "dft": "Plane-wave PAW DFT in our DFT code, with a cutoff of 540 eV (around which the plane waves fade out), a 2×2 mesh of k-points shifted from Γ by 0.5 and 0.5 of a step, Gaussian smearing of 0.01 eV and a dipole correction. Each gas is one molecule in a box, at the same cutoff. Structures were converged on r²SCAN+rVV10's own forces, to 0.03 eV/Å unless a doubt says otherwise, by our optimiser, in which a learned potential only chooses the next point. Each energy is then a single point with a search for lower electronic states, magnetic ones included. The values in HSE06-D3(BJ), rev-vdW-DF2, RPBE and ωB97M-V are such single points on r²SCAN+rVV10's structures, and not those methods' own minima or saddles. RPBE has no dispersion term, so can put a state that dispersion binds, as it does a large adsorbed molecule, far too high.", "search": "Paths were searched with the potential PET-MAD (PET-MAD-S 1.6, learned from r²SCAN without spin), with D3(BJ) added. From 4 choices of reacting atoms it relaxed 282 poses with the bonds half made, tried to climb from 34 of them to saddles, and drove the bonds from 20 other starts, and found 25 paths, repeats included. The choices were of these sorts: in place of an OH bonded to one Ti, with the molecule's hydrogen going straight to the OH; in place of an OH bonded to one Ti, with the acid's other oxygen binding. A second learned potential made 170 further searches for saddles and relaxed 200 poses of the adsorbed gas. 6 of the lowest paths were then tried in DFT. The record gives one that runs downhill from the gas if there is one, and otherwise the lowest, preferring those without side reactions. Each saddle has a negative curvature in DFT, and was followed down on both sides. A lower path, or another reaction altogether, may exist. Any barrier between the gas and the path's start wasn't searched for in DFT.", "zero_point_terms": "They are harmonic, from the vibrations of 15 atoms at and around the reacting bonds, with all the others held. Each is for r²SCAN+rVV10's own states, and needn't suit a method whose value is between others.", "warnings": "The optimiser's points go through the program's interface for dynamics, which can warn of a trajectory's energy whenever the search jumps to an unrelated structure. A real change of electronic state at a given structure shows against its single point, and is then listed as a doubt."}, "known_errors": ["This sort of step hasn't been checked against measurements. Where 17 of our saddles' energies from the gas were set against experiments, mostly for small molecules on silicon and metals, r²SCAN+rVV10 was off by 0.38 eV on average (70% of their mean size), and too low in 16. On the same structures the error was 0.30 eV (55%) in rev-vdW-DF2, 0.28 eV (51%) in RPBE.", "In 97 random steps of this kind, searched with one potential, a second search with twice the tries found a path more than 0.1 eV lower, or one with no barrier, in 16, where barriers averaged 0.9 eV. Three slower ones hadn't ended, and neither search can find a mechanism that wasn't among its routes.", "On our structures, mostly of non-metals, VASP's single points repeated 133 of r²SCAN+rVV10's barriers to 0.008 eV on average (1% of their mean size), and 159 reaction energies to 0.012 eV (1%). A finer k-mesh moved such values by under 0.01 eV on average (under 1%), and by 0.17 eV at most.", "Energies are electronic ones, extrapolated to no smearing, with no zero-point, thermal or entropy terms and no spin–orbit coupling. They hold for this slab and coverage, and the slab's size wasn't varied for this case."], "doubts": ["Some of these results are doubtful; see the notes after them."], "reacting_bonds": {"site_and_mechanism": "in place of an OH bonded to one Ti, with the molecule's hydrogen going straight to the OH", "bonds_to_form": ["H134–O119", "Ti108–O130"], "bonds_to_break": ["O130–H134"], "bonds_free_to_break_or_stay": ["Ti108–O119"]}, "outcome": "One saddle was found on the path. The path's largest rise is from the adsorbed complex to the products apart.", "values": [{"quantity": "barrier, for a later part of the step", "definition": "The energy of the saddle less that of the adsorbed complex. The path itself starts 0.05 eV above the latter, and no barrier between those two was calculated.", "eV": {"r²SCAN+rVV10": 0.31, "HSE06-D3(BJ)": 0.37, "rev-vdW-DF2": 0.42, "RPBE": 0.71, "ωB97M-V": 0.24}, "agreement": "The slab's 4 methods with dispersion span 0.18 eV, or 58% of r²SCAN+rVV10's value.", "zero_point_term_to_add_eV": {"r²SCAN+rVV10": -0.02}}, {"quantity": "saddle's energy from the gas, for a later part of the step", "definition": "The energy of the saddle less that of the reactants apart. It's negative where the saddle lies below the gas's level.", "eV": {"r²SCAN+rVV10": -0.67, "HSE06-D3(BJ)": -0.59, "rev-vdW-DF2": -0.46, "RPBE": 0.41, "ωB97M-V": -0.62}, "agreement": "The slab's 4 methods with dispersion agree on the sign, and span 0.21 eV, or 31% of r²SCAN+rVV10's value. RPBE, without dispersion, has the opposite sign to r²SCAN+rVV10.", "zero_point_term_to_add_eV": {"r²SCAN+rVV10": 0.02}}, {"quantity": "reverse barrier, for a part of the step", "definition": "The energy of the saddle less that of the path's end.", "eV": {"r²SCAN+rVV10": 0.1, "HSE06-D3(BJ)": 0.01, "rev-vdW-DF2": 0.05, "RPBE": -0.12, "ωB97M-V": 0.06}, "agreement": "The slab's 4 methods with dispersion span 0.09 eV. RPBE, without dispersion, has the opposite sign to r²SCAN+rVV10.", "zero_point_term_to_add_eV": {"r²SCAN+rVV10": -0.03}}, {"quantity": "largest rise", "definition": "Each method's own largest rise from one state to a later one, between the reactants and the products, among the states that it calculated. In r²SCAN+rVV10 it's from the adsorbed complex to the products apart.", "eV": {"r²SCAN+rVV10": 0.9, "HSE06-D3(BJ)": 1.01, "rev-vdW-DF2": 0.92, "RPBE": 0.84, "ωB97M-V": 0.76}, "agreement": "The slab's 4 methods with dispersion span 0.25 eV, or 28% of r²SCAN+rVV10's value.", "zero_point_term_to_add_eV": {"r²SCAN+rVV10": -0.09}}, {"quantity": "adsorption energy", "definition": "The energy of the adsorbed complex less that of the reactants apart. It's negative where the gas binds, before it reacts. Only places near the reacting sites were searched.", "eV": {"r²SCAN+rVV10": -0.98, "HSE06-D3(BJ)": -0.96, "rev-vdW-DF2": -0.88, "RPBE": -0.3, "ωB97M-V": -0.86}, "agreement": "The slab's 4 methods with dispersion agree on the sign, and span 0.12 eV, or 12% of r²SCAN+rVV10's value. RPBE, without dispersion, has the same sign as r²SCAN+rVV10.", "zero_point_term_to_add_eV": {"r²SCAN+rVV10": 0.04}}, {"quantity": "reaction energy", "definition": "The energy of the products apart less that of the reactants apart. It's negative where the step releases energy. The surface after was relaxed from this path's end, and may not be in its lowest form.", "eV": {"r²SCAN+rVV10": -0.08, "HSE06-D3(BJ)": 0.04, "rev-vdW-DF2": 0.05, "RPBE": 0.54, "ωB97M-V": -0.1}, "agreement": "The slab's 4 methods with dispersion disagree on the sign, and span 0.15 eV. RPBE, without dispersion, has the opposite sign to r²SCAN+rVV10.", "zero_point_term_to_add_eV": {"r²SCAN+rVV10": -0.05}}, {"quantity": "reaction energy to the lowest product found", "definition": "The same equation's energy, to the lowest product of a separate search over sites and conformers, which a learned potential proposed and DFT relaxed. No path to that product was calculated. This case's series take this value. Its route or site, before it relaxed: in place of an OH bonded to one Ti, with the molecule's hydrogen going straight to the OH. In it Ti106 is bonded to O109, O130, O99, O98 and O89; O130 is bonded to C128 and Ti106.", "eV": {"r²SCAN+rVV10": -0.14, "HSE06-D3(BJ)": -0.14, "rev-vdW-DF2": -0.07, "RPBE": 0.31, "ωB97M-V": -0.14}, "agreement": "The slab's 4 methods with dispersion agree on the sign, and span 0.07 eV, or 50% of r²SCAN+rVV10's value. RPBE, without dispersion, has the opposite sign to r²SCAN+rVV10."}, {"quantity": "reaction energy before anything leaves", "definition": "The energy of the path's end less that of the reactants apart.", "eV": {"r²SCAN+rVV10": -0.77, "HSE06-D3(BJ)": -0.6, "rev-vdW-DF2": -0.51, "RPBE": 0.53, "ωB97M-V": -0.68}, "agreement": "The slab's 4 methods with dispersion agree on the sign, and span 0.26 eV, or 34% of r²SCAN+rVV10's value. RPBE, without dispersion, has the opposite sign to r²SCAN+rVV10.", "zero_point_term_to_add_eV": {"r²SCAN+rVV10": 0.05}}, {"quantity": "desorption energy of what leaves", "definition": "The energy of the products apart less that of the path's end. It includes the surface's relaxation afterwards, and no barrier to it was searched for.", "eV": {"r²SCAN+rVV10": 0.69, "HSE06-D3(BJ)": 0.64, "rev-vdW-DF2": 0.56, "RPBE": 0.01, "ωB97M-V": 0.58}, "agreement": "The slab's 4 methods with dispersion agree on the sign, and span 0.13 eV, or 19% of r²SCAN+rVV10's value.", "zero_point_term_to_add_eV": {"r²SCAN+rVV10": -0.1}}], "notes": ["No rate is given, since the barrier or the vibrations that were calculated don't support one."], "states": {"about": "All of these are r²SCAN+rVV10's, unless a key names another method. An atom's number is its place in the cell, and a bonded neighbour is any atom within about 1.3 times the sum of the covalent radii, which at a saddle can be a mere contact. Energies count from the surface before the step, with any arriving gas far away. An imaginary wavenumber is from DFT's curvature along a direction that the optimiser's model gave, so its size is a lower limit. Stiff vibrations are the harmonic ones above 1300 cm⁻¹, of the atoms around the reacting bonds alone. A slab's gap and edges are those of the whole thin slab at its k-points, surface states and underside included, so they aren't the material's own. Those points omit Γ, so they can overstate even the slab's gap, and serve only to compare states. Where a molecule has no bound empty level, its LUMO is a state of its box. The dipole is the whole cell's, and is positive where its positive end is on top.", "in_order": [{"state": "the surface before the step", "is": "a minimum", "lengths_Å": {"Ti108–O119": 1.75}, "stiff_vibrations_per_cm": [3099], "bonded_neighbours_Å": {"Ti108": "O119 1.75, O112 1.81, O96 1.97, O97 1.99, O90 2.03", "O119": "H122 0.99, Ti108 1.75"}, "bader_charges_e": {"Ti108": 2.31, "O119": -1.13}, "gap_eV": {"r²SCAN+rVV10": 3.1, "HSE06-D3(BJ)": 4.25}, "band_edges_from_the_vacuum_eV": {"r²SCAN+rVV10": {"highest_filled": -8.0, "lowest_empty": -4.9}, "HSE06-D3(BJ)": {"highest_filled": -8.79, "lowest_empty": -4.54}}, "dipole_e_Å": 0.01}, {"state": "the arriving gas", "is": "a molecule of C₂H₄O₂", "lengths_Å": {"O130–H134": 0.97}, "bonded_neighbours_Å": {"O130": "H134 0.97, C128 1.36", "H134": "O130 0.97"}, "bader_charges_e": {"O130": -1.15, "H134": 0.59}, "homo_lumo_gap_eV": {"r²SCAN+rVV10": 6.05, "HSE06-D3(BJ)": 7.23}}, {"state": "the adsorbed complex", "is": "a minimum off the path, the lowest that was found with the gas whole, which may lie at another site", "energy_eV": -0.98, "lengths_Å": {"O130–H134": 1.01, "H134–O123": 1.59, "O129–H121": 1.69}, "bonded_neighbours_Å": {"H121": "O116 0.99", "O123": "H126 1.00, Ti106 1.81", "O129": "C128 1.24", "O130": "H134 1.01, C128 1.30", "H134": "O130 1.01"}, "bader_charges_e": {"H121": 0.65, "O123": -1.19, "O129": -1.27, "O130": -1.22, "H134": 0.66, "sum over the atoms from the gas": 0.02}, "gap_eV": {"r²SCAN+rVV10": 3.08, "HSE06-D3(BJ)": 4.26}, "dipole_e_Å": 0.25}, {"state": "the path's start", "is": "a minimum", "energy_eV": -0.93, "lengths_Å": {"H134–O119": 1.04, "Ti108–O130": 3.9, "O130–H134": 1.45, "Ti108–O119": 2.02}, "other_bonds_since_the_reactants": "Ti101–O129 and Ti108–O118 formed"}, {"state": "the saddle", "is": "a saddle", "energy_eV": -0.67, "lengths_Å": {"H134–O119": 0.98, "Ti108–O130": 2.86, "O130–H134": 1.74, "Ti108–O119": 2.02}, "angles_deg": {"O130–H134–O119": 137, "Ti108–O119–H134": 104, "H134–O130–Ti108": 58, "O119–Ti108–O130": 60}, "imaginary_wavenumber_per_cm": 50, "bonded_neighbours_Å": {"Ti108": "O112 1.69, O90 1.94, O97 1.96, O96 1.97, O119 2.02", "O119": "H134 0.98, H122 1.03, Ti108 2.02", "O130": "C128 1.23", "H134": "O119 0.98"}, "bader_charges_e": {"Ti108": 2.3, "O119": -1.26, "O130": -1.27, "H134": 0.65}, "gap_eV": {"r²SCAN+rVV10": 2.53, "HSE06-D3(BJ)": 3.74}, "dipole_e_Å": 0.47, "other_bonds_since_the_reactants": "Ti101–O129 formed"}, {"state": "the path's end", "is": "a minimum", "energy_eV": -0.77, "lengths_Å": {"H134–O119": 0.97, "Ti108–O130": 2.2, "O130–H134": 1.92, "Ti108–O119": 2.08}, "bonded_neighbours_Å": {"Ti108": "O112 1.70, O97 1.98, O90 2.01, O96 2.02, O119 2.08, O130 2.20", "O119": "H134 0.97, H122 1.04, Ti108 2.08", "O130": "C128 1.26, Ti108 2.20", "H134": "O119 0.97"}, "bader_charges_e": {"Ti108": 2.31, "O119": -1.23, "O130": -1.27, "H134": 0.61}, "gap_eV": {"r²SCAN+rVV10": 2.95, "HSE06-D3(BJ)": 4.1}, "dipole_e_Å": 0.61, "other_bonds_since_the_reactants": "Ti101–O129 formed"}, {"state": "the surface after the step", "is": "a minimum", "lengths_Å": {"Ti108–O130": 2.02}, "stiff_vibrations_per_cm": [1368, 1422, 1446, 1480, 1509, 3041, 3120, 3169], "bonded_neighbours_Å": {"Ti108": "O112 1.68, O96 1.94, O97 1.98, O90 2.01, O130 2.02", "O130": "C128 1.27, Ti108 2.02"}, "bader_charges_e": {"Ti108": 2.29, "O130": -1.25}, "gap_eV": {"r²SCAN+rVV10": 2.91, "HSE06-D3(BJ)": 4.06}, "band_edges_from_the_vacuum_eV": {"r²SCAN+rVV10": {"highest_filled": -7.13, "lowest_empty": -4.22}, "HSE06-D3(BJ)": {"highest_filled": -7.91, "lowest_empty": -3.84}}, "dipole_e_Å": 0.5, "other_bonds_since_the_reactants": "Ti101–O129 formed"}, {"state": "the leaving gas", "is": "a molecule of H₂O", "lengths_Å": {"H134–O119": 0.96}, "stiff_vibrations_per_cm": [1641, 3811, 3913], "bonded_neighbours_Å": {"O119": "H134 0.96, H122 0.96", "H134": "O119 0.96"}, "bader_charges_e": {"O119": -1.13, "H134": 0.57}, "homo_lumo_gap_eV": {"r²SCAN+rVV10": 7.22, "HSE06-D3(BJ)": 7.97}}]}, "structures": {"about": "Positions in Å of the reacting groups and the atoms that hold them, with the vacuum along +z. The slab is periodic in its plane, so two bonded atoms may be printed a cell apart. The minima and saddles are r²SCAN+rVV10's.", "the path's start": "O90 7.54 5.52 13.50; O96 9.46 5.60 15.09; O97 5.61 5.57 15.14; Ti101 7.53 9.55 15.56; Ti108 7.57 5.86 15.47; O112 7.51 7.56 15.48; O118 7.37 3.50 16.13; O119 7.64 5.82 17.49; H122 7.66 4.98 17.96; C127 5.61 9.82 18.96; C128 6.55 8.82 18.37; O129 7.33 9.27 17.43; O130 6.60 7.66 18.79; H131 6.20 10.55 19.53; H132 4.90 9.34 19.62; H133 5.11 10.38 18.17; H134 7.28 6.61 18.06", "the saddle": "O90 7.55 5.54 13.52; O96 9.47 5.53 15.07; O97 5.66 5.63 15.15; Ti101 7.46 9.46 15.55; Ti108 7.58 5.92 15.43; O112 7.77 7.60 15.47; O118 7.13 2.67 16.86; O119 7.81 5.01 17.21; H122 7.56 4.01 17.18; C127 5.76 8.66 19.39; C128 6.39 8.21 18.10; O129 6.94 9.16 17.40; O130 6.36 7.02 17.77; H131 6.31 8.21 20.22; H132 4.75 8.27 19.43; H133 5.76 9.74 19.48; H134 7.22 5.51 17.81", "the path's end": "O90 7.53 5.53 13.59; O96 9.47 5.56 15.08; O97 5.65 5.62 15.15; Ti101 7.49 9.45 15.47; Ti108 7.55 5.97 15.55; O112 7.86 7.63 15.34; O118 7.14 2.63 16.82; O119 8.12 4.84 17.21; H122 7.78 3.87 17.10; C127 5.65 8.04 19.12; C128 6.42 7.90 17.84; O129 6.88 8.97 17.32; O130 6.57 6.74 17.37; H131 6.19 7.53 19.92; H132 4.69 7.53 19.00; H133 5.50 9.08 19.37; H134 7.60 5.22 17.93"}, "notes_on_the_results": {"doubts": ["At the path's start O130–H134 parted already. No saddle was located for that, and one may lie higher."]}, "run_times": ["search for the step's paths with the learned potential PET-MAD and D3(BJ) (134 atoms): 9,097 s on 16 vCPUs (AMD EPYC).", "first guesses at the step's saddles with the learned potential PET-MAD and D3(BJ) (134 atoms): 634 s on 16 vCPUs (AMD EPYC).", "searches for saddles and their ends with a learned potential, and not DFT, 3 runs (134 atoms): 35 to 320 s each on one shared H100.", "turning groups about their bonds, with no energies: 5 s on 4 vCPUs (AMD EPYC).", "relaxations with a learned potential, and not DFT, 2 runs (131 to 134 atoms): 49 to 76 s each on one shared H100.", "checks of the proposed structures with the learned potential PET-MAD and D3(BJ), 2 runs (134 atoms): 95 to 672 s each on 8 vCPUs (AMD EPYC, Intel Xeon).", "r²SCAN+rVV10 relaxation in our DFT code, with the learned potential PET-MAD choosing the steps, 11 runs (126 to 134 atoms): 74 to 968 s each on 16 vCPUs (AMD EPYC, Intel Xeon).", "r²SCAN+rVV10 single point in our DFT code, with a search for lower electronic states, 14 runs (126 to 134 atoms): 214 to 915 s each on 16 vCPUs (AMD EPYC, AMD EPYC 9755, Intel Xeon, Intel Xeon Platinum 8488C).", "r²SCAN+rVV10 relaxation of a molecule in our DFT code, with the learned potential PET-MAD choosing the steps, 2 runs (3 to 8 atoms): 19 to 23 s each on 8 vCPUs (AMD EPYC, Intel Xeon).", "r²SCAN+rVV10 single point of a molecule in our DFT code, with a search for lower electronic states, 2 runs (3 to 8 atoms): 23 to 24 s each on 8 vCPUs (AMD EPYC).", "r²SCAN+rVV10 search for saddles and their ends in our DFT code, with the learned potential PET-MAD choosing the steps (134 atoms): 4,324 s on 16 vCPUs (AMD EPYC).", "search for the lowest product with the learned potential PET-MAD and D3(BJ) (134 atoms): 745 s on 16 vCPUs (AMD EPYC).", "rev-vdW-DF2 single point in our DFT code, with a search for lower electronic states, 2 runs (126 to 131 atoms): 97 to 285 s each on 16 vCPUs (AMD EPYC, Intel Xeon).", "RPBE single point in our DFT code, with a search for lower electronic states, 2 runs (126 to 131 atoms): 88 to 387 s each on 16 vCPUs (AMD EPYC, Intel Xeon).", "HSE06-D3(BJ) single point in our DFT code, with a search for lower electronic states (131 atoms): 37 s on one H100.", "ωB97M-V single point in our DFT code, with a search for lower electronic states (131 atoms): 95 s on one H100.", "rev-vdW-DF2 single point of a molecule in our DFT code, with a search for lower electronic states, 2 runs (3 to 8 atoms): 18 to 19 s each on 8 vCPUs (AMD EPYC).", "RPBE single point of a molecule in our DFT code, with a search for lower electronic states, 2 runs (3 to 8 atoms): 10 to 16 s each on 8 vCPUs (AMD EPYC, Intel Xeon).", "HSE06-D3(BJ) single point of a molecule in our DFT code, with a search for lower electronic states, 2 runs (3 to 8 atoms): 26 to 28 s each on 8 vCPUs (AMD EPYC, Intel Xeon).", "ωB97M-V single point of a molecule in our DFT code, with a search for lower electronic states, 2 runs (3 to 8 atoms): 84 to 116 s each on 8 vCPUs (Intel Xeon).", "HSE06-D3(BJ) single point in our DFT code, with a search for lower electronic states (126 atoms): 38 s on one H200.", "ωB97M-V single point in our DFT code, with a search for lower electronic states (126 atoms): 80 s on one H200.", "rev-vdW-DF2 single points on 4 structures in our DFT code, with a search for lower electronic states (134 atoms): 940 s on 16 vCPUs (Intel Xeon).", "RPBE single points on 4 structures in our DFT code, with a search for lower electronic states (134 atoms): 470 s on 16 vCPUs (Intel Xeon).", "HSE06-D3(BJ) single points on 4 structures in our DFT code, with a search for lower electronic states (134 atoms): 182 s on one H100.", "ωB97M-V single points on 4 structures in our DFT code, with a search for lower electronic states (134 atoms): 406 s on one H100.", "r²SCAN+rVV10 force constants by finite differences in our DFT code, 5 runs (126 to 134 atoms): 685 to 3,278 s each on 16 vCPUs (AMD EPYC, Intel Xeon, Intel Xeon 6975P-C).", "r²SCAN+rVV10 force constants by finite differences in our DFT code, 2 runs (3 to 8 atoms): 55 to 296 s each on 8 vCPUs (Intel Xeon)."]}